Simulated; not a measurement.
{"formula": "Nb6MnGa2", "space_group": "P-62m", "property": "electric field gradients and quadrupole couplings", "method": {"name": "r²SCAN", "program": "dft", "known_error": "In our tests on 74 crystals, none a known magnet or with a U, 83 quadrupole couplings lay typically 10% from the measured ones, but small ones can be far off, and in four salts with nearly degenerate d orbitals Fe's Mössbauer splittings were mostly 1.6 to 3 times too large."}, "notes": ["The gradients are for atoms at rest. Vzz is the tensor's principal value of largest size. A coupling is the size of eQVzz/h, for the isotope's tabulated quadrupole moment Q (Stone, IAEA, INDC(NDS)-0833, 2021). A site's number counts its element's sites in the structure's order.", "The gradients are those of the magnetic state, whose order, uneven filling of the orbitals or slight distortion can give a site a gradient or an asymmetry that the structure's symmetry forbids. Where it makes a site's atoms differ, the largest is given. An NQR line leaves out the hyperfine field of that order, which would split it.", "The remaining notes are on the crystal's structure and ground state.", "r²SCAN can give a metal moments that are too large, or that the real one lacks, and can choose the wrong order."], "caution": "Some of these results are doubtful; see the notes after them.", "values": {"sites": {"Nb1": {"Vzz_1e21_V_per_m2": 7.06, "asymmetry": 0.9, "isotope": "93Nb", "quadrupole_coupling_size_MHz": 54.7, "highest_NQR_line_MHz": 8.48}, "Nb2": {"Vzz_1e21_V_per_m2": -1.17, "asymmetry": 0.53, "isotope": "93Nb", "quadrupole_coupling_size_MHz": 9.04, "highest_NQR_line_MHz": 1.47}, "Mn": {"Vzz_1e21_V_per_m2": 5.26, "asymmetry": 0.0, "isotope": "55Mn", "quadrupole_coupling_size_MHz": 41.9, "highest_NQR_line_MHz": 12.6}, "Ga": {"Vzz_1e21_V_per_m2": 6.41, "asymmetry": 0.0, "Vzz_axis": "along c", "isotope": "69Ga", "quadrupole_coupling_size_MHz": 26.5, "highest_NQR_line_MHz": 13.3}}}, "structure": {"cell": {"a": 7.235, "c": 3.327}, "sites": [["Nb", "3f", 0.4134, 0, 0], ["Nb", "3g", 0.7444, 0, 0.5], ["Mn", "1a", 0, 0, 0], ["Ga", "2d", "1/3", "2/3", 0.5]], "relaxed_in": "r²SCAN", "starting_structure": "a calculated one from the Alexandria database"}, "ground_state": {"method": "r²SCAN", "program": "dft", "energy_above_hull_meV_per_atom": 68, "magnetic_order": "ferromagnetic"}, "notes_on_the_results": {"notes": ["By Löwdin's projections, Ga's p orbital along the axis of Vzz holds 0.76 electrons, and the two across it 0.90 each on average. These counts move charge from anions to cations, so they compare only between sites with like neighbours, and to about 0.03 electron. In our tests an imbalance of under 0.2 electron followed the gradient poorly.", "At Nb1, Nb2 and Mn, a coarser mesh of k-points may change the gradient by up to a quarter, or by 0.04 × 10²¹ V/m² where it is small.", "Where the asymmetry is near 1, Vzz's sign and axis say little."]}, "run_times": {"this_property": ["r²SCAN single point with electric field gradients, 2 runs (9 atoms, spin-polarised): 77 s (1,539 k-points) and 2.2 min (3,600 k-points) on 16 vCPUs (AMD EPYC).", "r²SCAN single point (9 atoms, 735 k-points, spin-polarised): 2.9 min on 4 vCPUs (AMD EPYC).", "Together these used 67 vCPU-minutes."]}}